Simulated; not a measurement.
{"step": "Si2H6* + F* → SiH3SiH2* + HF*", "face": "tetragonal WSi₂(112)", "about": "Part of a network of reactions for the thermal atomic layer deposition of WSi2 on itself. The slab was cut from the crystal at rev-vdW-DF2's lattice (a = 3.226, c = 7.858 Å), and is 8.4 Å thick, with its lowest 57% of atoms held and Si outermost. In rev-vdW-DF2 it had the lowest surface energy of 19 endings of 9 low-index faces that aren't polar, each in its smallest cell, at chemical potentials midway between those of the film's equilibria with its two neighbouring solids. In rev-vdW-DF2's tests of this slab with Cl, CO and an adatom, a finer k-mesh than the energies' moved an energy of adsorption by up to 0.005 eV (0.3%), a wider cell (where the site was the same) by 0.04 eV (2.4%), and more held layers by 0.09 eV (5.5%), where the percentages are of those energies' mean size. Its outer atoms shift off their symmetric places, in patterns that lie within 0.02 eV a cell of one another. The film is taken to be this form of the crystal, though it may grow in another, or be amorphous.", "method": "Plane-wave PAW DFT in our DFT code. rev-vdW-DF2 made the structures and vibrations, from starts that learned potentials proposed, and r²SCAN+rVV10, optB88-vdW and RPBE are single points on those structures. optB88-vdW is close kin to rev-vdW-DF2, so their agreement shows little, and RPBE has no dispersion, so it binds large fragments too weakly. A star marks what is adsorbed. Each fragment is alone in its cell on a clean face, where a film that grows is crowded and rough. Energies are electronic, with no zero-point energy unless they say so. The slab is W24Si60, with its lowest 48 atoms held, in a cell of 1.24 nm² by 25 Å, with a dipole correction. Its k-mesh is 2×2 shifted for structures and 3×3 for energies, which are extrapolated from a Gaussian smearing of 0.2 eV. Each energy had a search for lower electronic states. rev-vdW-DF2's also tested for a magnet, and the other methods have spin only where it found one. Wavenumbers are with the slab held still, so by the reduced mass the stretch of a bond to one of its atoms is too low, by up to about half where that atom is much the lighter. Reactants and products are each at their lowest found, and apart, from runs that aren't among those timed here. For a metal complex that any cycle doses, a whole silane, H2, O2, O3 and N2O, that is only among the forms in which it lands from the gas. Atoms count as bonded within 1.22 times the sum of their covalent radii plus 0.1 Å, and hollows of different stacking aren't told apart.", "search": "The learned potential PET-MAD began 18 scans and 40 guesses with the bonds half made, and refined the lowest, which it also tried at 24 other places. Another learned potential climbed from 32 copies of the lowest tops. DFT tried 4 of the lowest paths, and a lower one may exist. Moves between sites and conformers are taken to be faster than the step. One calculator jumped between all these structures, which is the likely cause of any warning on its trajectory's energy.", "known_errors": ["Against 15 barriers of small molecules on Ru, Rh, Ir and NiAl, derived from measurements (three are those of functionals that match molecular beams, one of them RPBE), the mean absolute error was 0.41 eV (46% of the mean size) in rev-vdW-DF2, 0.50 (55%) in r²SCAN+rVV10, 0.35 (39%) in optB88-vdW and 0.16 (18%) in RPBE. On average rev-vdW-DF2 put the 7 from the gas 0.56 eV (77%) too low, the 5 splittings on the surface 0.29 eV (31%) too low and the 3 recombinations 0.28 eV (22%) too high. In rev-vdW-DF2, 29 differences between them of over 0.2 eV (0.87 on average) were 58% off, and 86% had the right sign. So rev-vdW-DF2 missed our pass mark (0.2 eV and 25%, with differences under 50% off and 85% right in sign). RPBE met it. Trends between faces are barely tested. No measured case had a halogen, a precursor or a large ligand, or was on Mo or a silicide.", "A random 162 steps were searched again on PET-MAD alone, about three times as hard and from another seed. In rev-vdW-DF2 its top was over 0.1 eV lower (about 14% of a typical barrier) in 24, and that much higher in 11. Only 10 of the lower ones were converged saddles that lead to the products, and those were at most 0.5 eV lower.", "As a test of the program alone, VASP made r²SCAN+rVV10 single points on the same structures for 1099 steps of smaller fragments without spin. Its barriers differed from our DFT code's by a mean 0.004 eV (0.6% of their mean size), and by at most 0.03."], "outcome": "The top is a saddle that was converged on DFT's forces, with a negative curvature along its mode. DFT relaxations from its two sides gave the structures before and after it. Those could stop at 0.05 eV/Å, so either may be a shelf and no true minimum.", "top_above_the_reactants_eV": {"rev-vdW-DF2": 1.9, "r²SCAN+rVV10": 2.01, "optB88-vdW": 2.02, "RPBE": 2.05, "range": "0.15 eV, 8% of their mean size (0.12 eV without RPBE)"}, "reaction_energy_eV": {"rev-vdW-DF2": 0.83, "r²SCAN+rVV10": 0.87, "optB88-vdW": 0.92, "RPBE": 0.77, "range": "0.15 eV, 18% of their mean size (0.09 eV without RPBE)", "signs": "agree"}, "rates": {"about": "By transition-state theory, at kT/h over the highest in free energy of the top and the two sides, with no tunnelling, diffusion or count of equivalent paths. Where two fragments meet, a constant is per site, and is to be multiplied by both coverages. The adsorbate's atoms vibrate harmonically on a rigid slab, with imaginary modes and those under 50 cm⁻¹ raised to that, which understates the entropy of what is loosely bound.", "°C": [200, 300, 400], "forward": {"rev-vdW-DF2_zero_point_change_to_the_top_eV": -0.1, "rev-vdW-DF2_prefactor_over_the_top_at_300_°C_per_s": "7.6e+11", "log10_rate_constant_per_s": {"rev-vdW-DF2": [-7.3, -3.9, -1.5], "r²SCAN+rVV10": [-8.5, -4.9, -2.4], "optB88-vdW": [-8.6, -5.0, -2.5], "RPBE": [-8.9, -5.2, -2.6], "range": [1.6, 1.3, 1.1], "range_without_RPBE": [1.3, 1.1, 1.0]}}, "backward": {"rev-vdW-DF2_zero_point_change_to_the_top_eV": -0.13, "rev-vdW-DF2_prefactor_over_the_top_at_300_°C_per_s": "2.0e+11", "log10_rate_constant_per_s": {"rev-vdW-DF2": [1.3, 3.0, 4.3], "r²SCAN+rVV10": [0.5, 2.4, 3.7], "optB88-vdW": [0.9, 2.7, 4.0], "RPBE": [-1.0, 1.1, 2.6], "range": [2.3, 1.9, 1.7], "range_without_RPBE": [0.8, 0.6, 0.6]}}}, "in_rev-vdW-DF2": {"apart": {"Si2H6*": "no bond to the slab", "F*": "F to 1 Si", "HF*": "no bond to the slab", "SiH3SiH2*": "Si to 1 Si"}, "along_the_path": {"before": {"eV_against_the_top_on_the_structures_mesh": -1.17, "parting_Si5–H7_Å": 1.51, "forming_H7–F9_Å": 3.12, "bonded": "F to 1 Si"}, "top": {"eV_against_the_top_on_the_structures_mesh": 0.0, "parting_Si5–H7_Å": 1.84, "forming_H7–F9_Å": 1.26, "bonded": "Si to 1 Si; F to 1 Si"}, "after": {"eV_against_the_top_on_the_structures_mesh": -1.01, "parting_Si5–H7_Å": 2.81, "forming_H7–F9_Å": 0.94, "bonded": "Si to 1 Si"}}, "at_the_top": {"bonds_to_the_slab_Å": {"Si5–Si(s)": [2.52], "F9–Si(s)": [1.91]}, "own_bonds_Å": {"Si1–H2": 1.49, "Si1–H3": 1.5, "Si1–H4": 1.49, "Si1–Si5": 2.35, "Si5–H6": 1.5, "Si5–H7": 1.84, "Si5–H8": 1.51, "H7–F9": 1.26}, "bader_charge_e": -0.51, "bader_charges_e": {"Si1": 2.03, "H2": -0.65, "H3": -0.64, "H4": -0.65, "Si5": 1.21, "H6": -0.63, "H7": 0.18, "H8": -0.61, "F9": -0.77}, "work_function_eV": {"clean": 4.63, "with_it": 4.44}, "largest_move_of_a_slab_atom_Å": 0.41, "wavenumbers_cm-1": "1063i 44 59 80 92 127 151 188 261 345 371 416 469 479 614 627 801 821 870 892 904 997 2075 2132 2138 2150 2160", "structure_Å": "Si1 0.00 0.00 2.91; H2 0.52 1.05 1.99; H3 0.29 0.40 4.33; H4 -1.47 -0.16 2.74; Si5 1.06 -2.06 2.55; H6 2.53 -1.98 2.78; H7 0.98 -3.61 1.55; H8 0.45 -3.00 3.56; F9 1.29 -4.83 1.51; Si(s) 0.76 -2.23 0.05; Si(s) 1.55 -4.83 -0.38"}}, "notes": ["Si2H6* is taken as it lands from the gas, with no full bond from its Si to the slab. A form with one may be much lower, and may be the one in which it lands on another face."], "run_times": ["a search for a fragment's poses with the learned potential PET-MAD (92 atoms): 310 s on 16 vCPUs (AMD EPYC).", "a search for a step's saddles with the learned potential PET-MAD (93 atoms): 2,955 s on 16 vCPUs (AMD EPYC).", "rev-vdW-DF2 search for a saddle and its ends in our DFT code, with the learned potential PET-MAD choosing the steps, 2 runs (93 atoms): 608 to 1,416 s each on 16 vCPUs (AMD EPYC).", "rev-vdW-DF2 relaxation of a slab in our DFT code (84 atoms): 26 s on 16 vCPUs (AMD EPYC).", "rev-vdW-DF2 single point on a slab in our DFT code, with a search for lower electronic states, 3 runs (84 to 93 atoms): 16 to 302 s each on 16 vCPUs (AMD EPYC).", "r²SCAN+rVV10 single point on a slab in our DFT code, with a search for lower electronic states, 2 runs (84 to 93 atoms): 82 to 197 s each on 16 vCPUs (AMD EPYC).", "optB88-vdW single point on a slab in our DFT code, with a search for lower electronic states, 2 runs (84 to 93 atoms): 29 to 48 s each on 16 vCPUs (AMD EPYC).", "RPBE single point on a slab in our DFT code, with a search for lower electronic states, 2 runs (84 to 93 atoms): 19 to 36 s each on 16 vCPUs (AMD EPYC).", "searches for saddles and their ends with a learned potential, and not DFT (93 atoms): 26 s on one shared H100.", "rev-vdW-DF2 force constants of an adsorbate by finite differences in our DFT code, 2 runs (93 atoms): 468 to 476 s each on 16 vCPUs (AMD EPYC)."]}